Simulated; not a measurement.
{"formula": "Na3Cd2NpSe6", "space_group": "C2/m", "property": "orbital make-up of the electronic states", "method": {"name": "r²SCAN+rVV10, with Löwdin's projections of the states", "program": "our DFT code", "known_error": "In our tests on 61 crystals, our DFT code and VASP agreed within 0.05 eV on a centre and 1 point on a share nine times in ten, but another choice of orbitals often changes a share by 10 to 60% of itself, and typically moves a centre by 0.1 eV, or by 0.3 for an early metal's d and 0.7 for a metal's p."}, "notes": ["Our DFT code projects the states on free atoms' orbitals, made orthogonal by Löwdin's method, and our own script averages over energy, so counts and shares are approximate.", "A shell's centre is the mean energy of the middle 80% of its filled states, over all its element's atoms, and its marks are the means around their 10% and 90% points. Its count includes its share of the bonds, so a formally empty shell has one too.", "In our tests against measurement (in arXiv:1505.05245 and arXiv:2007.11150), r²SCAN put the d states of Zn and Cd 1.6 to 3.2 eV too high.", "In reality the 5f states of Np are much changed by spin–orbit coupling and by correlation, which are left out, so their figures are only a rough guide.", "The shares of the highest filled and the lowest empty state are means over any states that are degenerate with them. Those within 0.3 eV can differ, since a flatter band nearby can outweigh that state.", "The rest of the states lies in shells that aren't named, such as most elements' outer s, or in no orbital, as between the atoms. Most metals' empty p shells aren't projected on, so their neighbours' counts and shares take in part of that weight.", "The d shell of Np is wide enough to take in part of the neighbours' states, so its weight in the filled states can be too high.", "These states are calculated without spin–orbit coupling, which would split Se 4p.", "The remaining notes are on the crystal's structure and ground state.", "A partly filled 5f shell has several states in r²SCAN, and a calculation can end in one that is up to 0.1 eV per atom above the lowest, with another gap and another ranking of the magnetic orders.", "The ground state's moments on neptunium are the spins alone, without the orbital moments that spin–orbit coupling brings. The real moments on neptunium, and their order, may be quite different, or they may vanish.", "r²SCAN puts the filled 5f levels of neptunium too high and the empty ones too low, so the real gap may be much wider than r²SCAN's.", "r²SCAN+rVV10 can choose the wrong magnetic order, or give one to a crystal that really has none."], "values": {"filled_shells": {"Cd 4d": {"electrons_per_atom": 10.0, "centre_eV": -7.9, "lower_mark_eV": -8.0, "upper_mark_eV": -7.8}, "Np 6d": {"electrons_per_atom": 2.5, "centre_eV": null, "lower_mark_eV": null, "upper_mark_eV": -1.5}, "Np 5f": {"electrons_per_atom": 4.0, "centre_eV": -1.07, "lower_mark_eV": -1.8, "upper_mark_eV": -0.4}, "Se 4p": {"electrons_per_atom": 4.9, "centre_eV": -1.8, "lower_mark_eV": -3.5, "upper_mark_eV": -0.4}}, "shares_within_0.3_eV_of_the_valence_band_top_percent": {"Se 4p": 86, "Np 5f": 8, "Cd 4d": 2, "Np 6d": 1, "the rest": 2}, "shares_within_0.3_eV_of_the_conduction_band_bottom_percent": {"Np 5f": 51, "Se 4p": 43, "the rest": 5}, "shares_of_the_highest_filled_state_percent": {"Se 4p": 91, "Np 5f": 5, "Cd 4d": 3, "the rest": 1}, "shares_of_the_lowest_empty_state_percent": {"Np 5f": 59, "Se 4p": 29, "the rest": 12}}, "structure": {"cell": {"a": 6.928, "b": 12.014, "c": 7.327, "beta": 108.36}, "sites": [["Na", "2a", 0, 0, 0], ["Na", "4g", 0, 0.3308, 0], ["Cd", "4h", 0, 0.1667, 0.5], ["Np", "2d", 0, 0.5, 0.5], ["Se", "4i", 0.2516, 0, 0.7313], ["Se", "8j", 0.2406, 0.3369, 0.7321]], "relaxed_in": "r²SCAN+rVV10", "starting_structure": "a calculated one from the Alexandria database"}, "ground_state": {"method": "r²SCAN+rVV10", "program": "our DFT code", "energy_above_hull_meV_per_atom": 52, "magnetic_order": "antiferromagnetic"}, "notes_on_the_results": {"notes": ["Part of Np 6d lies far down, among the s bands, which pull its lower mark down to −12.2 eV, and can pull its centre too, which comes out at −4.14 eV, so neither is given as a value.", "Energies are from the valence-band top, and states are counted down to −12 eV, or −17 for Cd 4d, Np 6d and Se 4p. A shell may have gaps between its marks, so its centre is a mean and needn't be a level. Weight in a distant band can pull a mark far out, and the centre too."]}, "run_times": {"this_property": ["Our DFT code, r²SCAN+rVV10 single point with density of states (24 atoms, 75 k-points, 360-point k-mesh for the density of states, spin-polarised): 4.6 min on 16 vCPUs (Intel Xeon)."]}}